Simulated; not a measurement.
{"formula": "Ti2NbGa2", "space_group": "P4/mbm", "property": "relaxed structure and formation energy", "method": {"name": "r²SCAN", "program": "dft", "known_error": "On alloys and other crystals with few anions or none in our tests, it missed measured formation enthalpies by 0.05 eV per atom and volumes by 1.5% on average. Its competing phases and elements may have used any of our builds. Put on one zero, their energies agreed within 0.13 meV per atom in nine of ten, but about one magnetic run in fifty ended in another state."}, "notes": ["A learned potential took the relaxation's first steps, and DFT finished it. No distortion of lower symmetry was looked for, except any that an order of spins or orbitals brings, so the crystal may be unstable against one.", "The hull is built from a list of measured and predicted phases of these elements, in the same method. Most of those were relaxed by a learned potential and then loosely by DFT, which in a few left the potential's cell as it was.", "In our tests the cohesive energies of 22 transition metals missed by 0.4 eV per atom on average, and a compound carries its elements' errors in proportion.", "The states at the Fermi level are averaged over about 0.1 eV.", "The formation energy is relative to ω-Ti (lower in r²SCAN than its usual form), bcc Nb and α-Ga.", "Our list of phases has no other structure of this formula, so none was compared."], "caution": "Some of these results are doubtful; see the notes after them.", "structure": {"cell": {"a": 6.999, "c": 3.337}, "sites": [["Ti", "4g", 0.1766, 0.6766, 0], ["Nb", "2b", 0, 0, 0.5], ["Ga", "4h", 0.3748, 0.8748, 0.5]], "relaxed_in": "r²SCAN", "before_relaxation": {"source": "a calculated one from the Alexandria database", "space_group": "P4/mbm", "cell": {"a": 7.069, "c": 3.315}, "sites": [["Ti", "4g", 0.1765, 0.6765, 0], ["Nb", "2b", 0, 0, 0.5], ["Ga", "4h", 0.3745, 0.8745, 0.5]]}}, "values": {"formation_energy_eV_per_atom": -0.434, "energy_above_hull_meV_per_atom": 60, "cohesive_energy_eV_per_atom": 4.73, "band_gap_eV": 0.0, "states_at_fermi_level_per_eV_per_atom": 0.92, "unenhanced_sommerfeld_coefficient_mJ_per_K2_per_mol_of_atoms": 2.17, "density_g_per_cm3": 6.67, "volume_Å3_per_atom": 16.35, "magnetic_order": "antiferromagnetic", "kind_of_order_is_decided_in_this_method": false, "net_moment_μB_per_formula_unit": 0.0, "dimensions_of_bonding": 3, "is_polar": false, "nearest_neighbours_Å": {"Ga–Ga": 2.48, "Ti–Ga": 2.58, "Nb–Ga": 2.77}, "neighbours": {"Ti": "6 Ga (2 at 2.58 and 4 at 2.72 Å), 4 Nb at 3.07 Å and 2 Ti at 3.34 Å", "Nb": "4 Ga at 2.77 Å, 8 Ti at 3.07 Å and 2 Nb at 3.34 Å", "Ga": "1 Ga at 2.48 Å, 6 Ti (2 at 2.58 and 4 at 2.72 Å) and 2 Nb at 2.77 Å"}, "lowest_mixture_of_other_formulas": [{"formula": "TiNbGa", "space_group": "P6_3/mmc", "share_of_atoms": 0.6, "formation_energy_eV_per_atom": -0.471, "structure_is_from": "Alexandria"}, {"formula": "TiGa", "space_group": "P4/mmm", "share_of_atoms": 0.4, "formation_energy_eV_per_atom": -0.527, "structure_is_from": "the Materials Project"}], "energy_above_that_mixture_meV_per_atom": 60}, "notes_on_the_results": {"notes": ["The magnetic order is undecided, since the lowest states are too close to rank with confidence. DFT often gives a metal weak moments that the real one lacks, so this one's may not be real."]}, "run_times": {"relaxation_and_ground_state": ["The learned potential PET-MAD, first guess at the structure, which DFT may not use (10 atoms): 13 s on 4 vCPUs (AMD EPYC).", "r²SCAN single point, 7 runs: from 6 s (10 atoms, 192 k-points, light settings) to 58 s (20 atoms, 96 k-points, spin-polarised, light settings) on 4 vCPUs (AMD EPYC), summing to 2.8 min.", "r²SCAN single point, 4 runs (spin-polarised): from 9 s (10 atoms, 192 k-points, light settings) to 38 s (20 atoms, 250 k-points) on 16 vCPUs (AMD EPYC), summing to 75 s.", "r²SCAN relaxation (10 atoms, 224 k-points, 6 steps): 16 s on 4 vCPUs (AMD EPYC).", "r²SCAN single point with band energies (20 atoms, 250 k-points, bands at 88 k-points, spin-polarised): 60 s on 16 vCPUs (AMD EPYC).", "Together these used 49 vCPU-minutes."]}}